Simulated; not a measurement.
{"layers_of": "C6H6", "formula": "C6H6", "series": "Only the coverage changes.", "abbreviations": {"C6H6": "benzene, C6H6"}, "face": "β-Mo₂N(001)", "about": "Part of a network of reactions for the thermal atomic layer deposition of Mo2N on itself. The slab was cut from the crystal at rev-vdW-DF2's lattice (a = 4.244, c = 7.987 Å), and is 10.3 Å thick, with its lowest 67% of atoms held and Mo and N outermost. In rev-vdW-DF2 it had the lowest surface energy of 12 endings with the film's own formula, of 8 low-index faces that aren't polar, each in its smallest cell. In rev-vdW-DF2's tests of this slab with Cl, CO and an adatom, a finer k-mesh than the energies' moved an energy of adsorption by up to 0.03 eV (1.3%), a wider cell (where the site was the same) by 0.01 eV (0.4%), and more held layers by 0.01 eV (0.6%), where the percentages are of those energies' mean size. In rev-vdW-DF2 3.5% of the bulk crystal's phonon modes are imaginary, down to 125i cm⁻¹, so it may distort, though this slab didn't. By that functional's static energies this ending would take up more N wherever the film is stable, so a lone fragment here binds to a face that would probably be partly covered. Vibrations are taken on a rigid slab, so by the reduced mass the stretch of a bond to one of its N, other than H's, can be a quarter or more too low. The film is taken to be this form of the crystal, though it may grow in another, or be amorphous.", "method": "Plane-wave PAW DFT in our DFT code. rev-vdW-DF2 made the structures and vibrations, from starts that learned potentials proposed, and r²SCAN+rVV10, optB88-vdW and RPBE are single points on those structures. optB88-vdW is close kin to rev-vdW-DF2, so their agreement shows little. RPBE has no dispersion, so it binds large fragments too weakly, to the slab and to each other. A star marks what is adsorbed. Energies are electronic, with no zero-point energy unless they say so. PET-MAD ran with D3 dispersion. The slab is Mo72N36, with its lowest 72 atoms held, in a cell of 1.08 nm² by 30 Å, with a dipole correction. Its k-mesh is 2×2 shifted for structures and 3×3 shifted for energies, which are extrapolated from a Gaussian smearing of 0.2 eV. Each energy had a search for lower electronic states. rev-vdW-DF2's also tested for a magnet, and the other methods have spin only where it found one. Each layer is the lowest that was found with every copy whole and touching the slab, and with no atom of the slab over about 1.8 Å from its site. It has to repeat with the cell, so an order that doesn't fit is missed. Copies may not come within bonding distance, of about 1.25 single bonds, except by metal, Si or B atoms, or as bare P. Nothing here tests a layer against breaking up, or against a compound of the film. The cell holds only a few copies, and some counts can't pack evenly in it. So where the binding jumps, and by how much, depends on the cell as well as on the ligand. ", "known_errors": ["Against 9 binding energies of H, O and small molecules on Ru, Rh and Ir, derived from measurements, the mean absolute error was 0.33 eV (29% of the mean size) in rev-vdW-DF2, 0.49 (43%) in r²SCAN+rVV10, 0.33 (29%) in optB88-vdW and 0.29 (25%) in RPBE. In rev-vdW-DF2, all of them were too strong. RPBE's error is mostly that of NH₃ and two alkanes, which it binds too weakly or not at all. In rev-vdW-DF2, 7 differences between them of over 0.2 eV (0.61 on average) were 25% off, and 100% had the right sign. So rev-vdW-DF2 missed our pass mark (0.2 eV and 25%, with differences under 50% off and 85% right in sign). Trends between faces are barely tested. No measured case had a halogen, a precursor or a large ligand, or was on Mo or a compound.", "Against the 7 densest layers seen in vacuum on Ru and Rh, the mean absolute error was 0.10 of a layer (17% of the mean size) in rev-vdW-DF2, 0.14 (23%) in r²SCAN+rVV10, 0.10 (17%) in optB88-vdW and 0.08 (14%) in RPBE. Ours end where one more molecule binds by under 30 kT, partly at assumed temperatures, and Cl's and Br's were 56% and 31% too dense in rev-vdW-DF2, though slow sticking may limit the measured ones. Against 2 measured falls of binding with coverage on Ru, the mean absolute error was 0.18 eV (41% of the mean size) in rev-vdW-DF2, 0.15 (34%) in r²SCAN+rVV10, 0.18 (40%) in optB88-vdW and 0.07 (16%) in RPBE. So rev-vdW-DF2 met our pass mark (20% in the layers, and 0.2 eV and 50% in the falls). No measured case was of a large ligand, or on Mo or a compound.", "For 42 random fragments and faces, a search twice as long from another seed differed by 0.010 eV a copy on average over 216 counts (4% of their mean change with coverage), and 0.24 at worst, where no atom of the slab had moved by over 0.8 Å. Where one had, it was 0.037 eV a copy on average over 69 counts (11% of their mean change with coverage), and 0.23 at worst.", "In 54 random cases with no spin in the narrower cells, VASP's r²SCAN+rVV10 gave the changes in a copy's mean energy with coverage within 0.011 eV of this program's on average (2.4% of their mean size), and 0.05 eV at worst."], "search": "At each count the learned potential PET-MAD began 48 to 96 relaxations, of ordered and random arrangements and of changes to the lowest. Another learned potential also ranked the lowest, with short anneals. DFT relaxed up to 5 of each count, and a lower one may exist.", "reaction": "C6H6(g) → C6H6*", "how_to_read": "A further copy's energy is the mean for those added since the row before. Structures have z from the clean slab's highest atom, and leave out H. Distances between copies leave out H.", "clean_face_in_rev-vdW-DF2": {"sides_Å": [[12.0, 0.0], [-3.0, 9.0]], "repeats_of_its_smallest_cell": 6, "work_function_eV": 4.15, "highest_atoms_Å": "Mo 4.51 4.50 -2.17; Mo 7.51 1.50 -2.17; Mo -1.49 4.50 -2.17; Mo 1.51 1.50 -2.17; Mo 1.51 7.50 -2.16; Mo 7.51 7.50 -2.17; N 6.01 6.00 -2.27; N 9.01 3.00 -2.27; N 0.01 6.00 -2.27; N 3.01 3.00 -2.27; N 6.01 0.00 -2.26; N 0.01 0.00 -2.27; Mo 7.51 4.50 -2.06; Mo 10.51 1.50 -2.06; Mo 1.51 4.50 -2.06; Mo 4.51 1.50 -2.06; Mo 4.51 7.50 -2.06; Mo -1.49 7.50 -2.06; Mo 6.01 3.00 -0.35; Mo 9.01 0.00 -0.34; Mo 0.01 3.00 -0.35; Mo 3.01 0.00 -0.35; Mo 3.01 6.00 -0.34; Mo 9.01 6.00 -0.34; N 4.51 4.50 0.00; N 7.51 1.50 0.00; N -1.49 4.50 0.00; N 1.51 1.50 0.00; N 1.51 7.50 0.00; N 7.51 7.50 0.00; Mo 6.01 6.00 -0.27; Mo 9.01 3.00 -0.27; Mo 0.01 6.00 -0.27; Mo 3.01 3.00 -0.27; Mo 6.01 0.00 -0.27; Mo 0.01 0.00 -0.27"}, "layers": [{"copies": 1, "per_nm²": 0.9, "each_further_copy_eV": {"rev-vdW-DF2": -2.55, "r²SCAN+rVV10": -2.86, "optB88-vdW": -2.49, "RPBE": -0.9, "range": "1.96 eV, 89% of their mean size (0.37 eV without RPBE)", "signs": "agree"}, "in_rev-vdW-DF2": {"copies_by_their_bonds": {"C to 1 Mo (×6)": 1}, "bonds_to_the_slab_Å": {"C–Mo": "2.24 to 2.48"}, "mean_bader_charge_e": -0.86, "work_function_eV": 3.86, "largest_move_of_a_slab_atom_Å": 0.41, "structure_Å": "C 3.13 4.12 1.97; C 3.48 5.55 1.84; C 4.91 5.88 1.96; C 5.90 4.87 1.97; C 5.55 3.44 1.84; C 4.12 3.12 1.96"}}, {"copies": 2, "per_nm²": 1.9, "each_further_copy_eV": {"rev-vdW-DF2": -2.6, "r²SCAN+rVV10": -2.92, "optB88-vdW": -2.54, "RPBE": -0.62, "range": "2.30 eV, 106% of their mean size (0.38 eV without RPBE)", "signs": "agree"}, "mean_of_all_copies_eV": {"rev-vdW-DF2": -2.57, "r²SCAN+rVV10": -2.89, "optB88-vdW": -2.51, "RPBE": -0.76}, "in_rev-vdW-DF2": {"copies_by_their_bonds": {"C to 1 Mo (×6)": 2}, "bonds_to_the_slab_Å": {"C–Mo": "2.23 to 2.50"}, "to_the_nearest_other_copy_Å": "3.39", "mean_bader_charge_e": -0.89, "work_function_eV": 3.79, "largest_move_of_a_slab_atom_Å": 0.41, "structure_Å": "C 6.14 1.06 1.94; C 6.42 2.51 1.84; C 7.83 2.90 1.96; C 8.88 1.95 1.94; C 8.60 0.50 1.84; C 7.19 0.11 1.96; C 0.14 1.06 1.94; C 0.42 2.51 1.84; C 1.83 2.90 1.96; C 2.87 1.95 1.94; C 2.60 0.50 1.84; C 1.19 0.11 1.96"}}, {"copies": 3, "per_nm²": 2.8, "each_further_copy_eV": {"rev-vdW-DF2": 0.01, "r²SCAN+rVV10": -0.13, "optB88-vdW": 0.06, "RPBE": 2.03, "range": "2.16 eV, 387% of their mean size (0.19 eV without RPBE)", "signs": "differ"}, "mean_of_all_copies_eV": {"rev-vdW-DF2": -1.71, "r²SCAN+rVV10": -1.97, "optB88-vdW": -1.65, "RPBE": 0.17}, "in_rev-vdW-DF2": {"copies_by_their_bonds": {"C to 1 Mo (×4)": 1, "C to 1 Mo (×6)": 1, "C to 1 Mo (×2); C to 2 Mo (×2); H to 1 Mo (×2)": 1}, "bonds_to_the_slab_Å": {"C–Mo": "2.24 to 2.56", "H–Mo": "2.12 to 2.17"}, "to_the_nearest_other_copy_Å": "3.05 to 3.30", "mean_bader_charge_e": -0.83, "work_function_eV": 3.74, "largest_move_of_a_slab_atom_Å": 0.41, "structure_Å": "C 6.23 3.54 1.93; C 5.90 4.97 2.10; C 6.87 5.96 2.06; C 8.29 5.62 1.84; C 8.58 4.24 2.22; C 7.62 3.26 2.26; C 0.68 8.71 1.83; C 2.14 8.86 1.93; C 2.98 7.72 1.96; C 2.45 6.36 1.83; C 0.98 6.22 1.92; C 0.14 7.36 1.95; C -1.34 0.63 1.51; C -1.38 2.08 1.52; C -0.24 2.84 2.03; C 0.73 2.14 2.84; C 0.74 0.78 2.89; C -0.18 -0.02 2.10"}}, {"copies": 4, "per_nm²": 3.7, "each_further_copy_eV": {"rev-vdW-DF2": 2.42, "r²SCAN+rVV10": 2.42, "optB88-vdW": 2.42, "RPBE": 4.02, "range": "1.60 eV, 57% of their mean size (0.00 eV without RPBE)", "signs": "agree"}, "mean_of_all_copies_eV": {"rev-vdW-DF2": -0.68, "r²SCAN+rVV10": -0.87, "optB88-vdW": -0.64, "RPBE": 1.13}, "in_rev-vdW-DF2": {"copies_by_their_bonds": {"C to 1 Mo (×2); C to 2 Mo (×2); H to 1 Mo (×2)": 2, "C to 1 Mo (×3)": 1, "C to 1 Mo (×2); C to 2 Mo; H to 1 Mo": 1}, "bonds_to_the_slab_Å": {"C–Mo": "2.24 to 2.63", "H–Mo": "1.96 to 2.05"}, "to_the_nearest_other_copy_Å": "2.83 to 3.16", "mean_bader_charge_e": -0.71, "work_function_eV": 3.53, "largest_move_of_a_slab_atom_Å": 0.29, "structure_Å": "C 5.15 7.50 1.42; C 3.68 7.54 1.42; C 3.02 8.66 2.06; C 3.79 9.49 2.95; C 5.16 9.40 2.99; C 5.89 8.55 2.10; C -2.09 7.70 1.45; C -0.62 7.67 1.37; C 0.10 6.61 2.07; C -0.60 5.90 3.12; C -1.95 5.97 3.23; C -2.74 6.75 2.31; C 2.84 1.77 2.95; C 1.60 1.19 3.26; C 0.41 1.83 2.87; C 0.44 3.06 2.20; C 1.71 3.68 1.92; C 2.92 3.01 2.29; C 7.29 3.59 1.42; C 8.32 3.15 2.38; C 8.20 3.55 3.68; C 7.06 4.33 4.08; C 6.33 5.01 3.14; C 6.79 4.96 1.72"}}, {"copies": 5, "per_nm²": 4.6, "each_further_copy_eV": {"rev-vdW-DF2": 3.79, "r²SCAN+rVV10": 3.83, "optB88-vdW": 3.41, "RPBE": 4.75, "range": "1.34 eV, 34% of their mean size (0.42 eV without RPBE)", "signs": "agree"}, "mean_of_all_copies_eV": {"rev-vdW-DF2": 0.21, "r²SCAN+rVV10": 0.07, "optB88-vdW": 0.17, "RPBE": 1.86}, "in_rev-vdW-DF2": {"copies_by_their_bonds": {"C to 1 Mo; C to 2 Mo; H to 1 Mo": 2, "no bond to the slab": 1, "C to 1 Mo; C to 2 Mo (×2); H to 1 Mo (×2)": 1, "C to 1 Mo (×2); H to 1 Mo": 1}, "bonds_to_the_slab_Å": {"C–Mo": "2.17 to 2.70", "H–Mo": "1.91 to 2.06"}, "to_the_nearest_other_copy_Å": "2.87 to 3.02", "mean_bader_charge_e": -0.53, "work_function_eV": 3.51, "largest_move_of_a_slab_atom_Å": 0.31, "structure_Å": "C -0.23 6.98 3.15; C -0.94 6.87 4.35; C -1.06 5.63 4.98; C -0.50 4.50 4.40; C 0.22 4.61 3.20; C 0.36 5.85 2.59; C 4.62 8.26 1.39; C 3.72 8.93 2.32; C 3.38 8.31 3.51; C 4.06 7.12 3.90; C 4.81 6.40 3.00; C 4.74 6.78 1.56; C 8.83 5.68 1.82; C 8.35 6.62 2.84; C 7.69 6.14 3.93; C 7.37 4.74 4.01; C 7.45 3.94 2.91; C 7.98 4.45 1.63; C 4.32 2.46 1.67; C 3.70 3.63 2.23; C 3.05 3.60 3.48; C 2.90 2.42 4.18; C 3.35 1.23 3.58; C 3.99 1.22 2.36; C -2.04 2.40 1.90; C -2.62 1.61 3.02; C -1.81 0.95 3.89; C -0.37 1.01 3.77; C 0.19 1.41 2.60; C -0.72 1.78 1.47"}}], "denser_layers": "The search stopped once further copies bound over 3.5 eV more weakly than a lone one on PET-MAD. Beyond 3 in the cell further copies are unbound against C6H6(g) in every method, so those rows are forced packings. A real layer may saturate well before that.", "lower_structures": ["In rev-vdW-DF2, with 3 in the cell, a start in which a copy rose out of contact with the slab ended 0.53 eV a cell lower, so that layer is at best metastable.", "In rev-vdW-DF2, with 4 in the cell, a start in which a copy rose out of contact with the slab ended 3.55 eV a cell lower, so that layer is at best metastable."], "whether_the_methods_agree_on_further_copies": {"margin_eV": 0.05, "on_each_member's_sign": {"agree": 4, "disagree": 1}, "on_each_pair's_order": {"agree": 9, "disagree": 1}}, "run_times": ["a search for a fragment's layers with the learned potential PET-MAD (180 atoms): 5,158 s on 16 vCPUs (Intel Xeon).", "anneals by molecular dynamics, and relaxations with a learned potential, and not DFT, 5 runs (120 to 168 atoms): 84 to 154 s each on one shared H100.", "relaxations with a learned potential, and not DFT, 5 runs (120 to 168 atoms): 2 to 6 s each on one shared H100.", "rev-vdW-DF2 relaxation of a slab in our DFT code, 21 runs (108 to 168 atoms): 56 to 1,023 s each on 16 vCPUs (AMD EPYC, Intel Xeon).", "rev-vdW-DF2 single point on a slab in our DFT code, with a search for lower electronic states, 7 runs (108 to 168 atoms): 44 to 1,759 s each on 16 vCPUs (AMD EPYC, Intel Xeon).", "r²SCAN+rVV10 single point on a slab in our DFT code, with a search for lower electronic states, 6 runs (108 to 168 atoms): 206 to 488 s each on 16 vCPUs (AMD EPYC, Intel Xeon).", "optB88-vdW single point on a slab in our DFT code, with a search for lower electronic states, 6 runs (108 to 168 atoms): 92 to 228 s each on 16 vCPUs (AMD EPYC, Intel Xeon).", "RPBE single point on a slab in our DFT code, with a search for lower electronic states, 6 runs (108 to 168 atoms): 61 to 146 s each on 16 vCPUs (AMD EPYC, Intel Xeon)."]}